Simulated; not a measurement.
{"formula": "Sm2O2Te", "space_group": "I4/mmm", "property": "lattice thermal conductivity", "of": {"temperature_K": 300}, "method": {"name": "the phonons' Boltzmann equation with three-phonon, four-phonon and isotope scattering, and wave-like tunnelling between branches, on forces from r²SCAN", "program": "Our DFT code, phono3py 4.13 and FourPhonon 1.3, with our own scripts for the force constants", "known_error": "In our test of r²SCAN near 300 K on 44 crystals that are bonded in three dimensions, it lay typically 13% above single crystals' measured values and 50% above polycrystals', and one in ten was off by a factor of 2."}, "notes": ["The conductivity is a mean over directions, for the perfect lattice as it is at 0 K, whether or not that survives to this temperature.", "The force constants were fitted to the forces in 102 randomly displaced supercells, with Born charges found by perturbation theory in our DFT code with r²SCAN.", "The strongest bonds set the cubic forces' share, which says little of a loosely held atom.", "The carriers' medians are weighted by the heat that each mode carries, and that of the free path needn't be the product of the other two. These medians follow whichever modes still carry the heat, so more scattering can raise them.", "The carriers' speed along a direction is only its part that way, and the figures that name no direction are of the mean.", "Branches are counted from the lowest at each wavevector.", "The phonons' mesh has 2,890 wavevectors, and a listed mode's share of the heat is that of all its equivalent wavevectors together. The modes nearest Γ also stand for the longer waves that the mesh misses, so their shares, and those of the lowest frequencies, depend on the mesh.", "Tunnelling between branches is in the conductivity, and is left out of the shares of the heat and of the medians.", "The grains' walls are taken to scatter every phonon. The values by axis within one grain include tunnelling.", "The 4f levels of Sm, which scatter phonons and hold heat in a real crystal, are left out.", "Wavevectors q are in the reciprocal axes of the conventional cell.", "Our tests of these vibrations against measurement had no crystal with a partly filled 4f shell in the core.", "The values leave out spin–orbit coupling.", "The remaining notes are on the crystal's structure and ground state.", "Sm is calculated as trivalent, with its 4f electrons held in the core, so their moment and levels are left out. Its PAW file is pslibrary's, regenerated with an added f projector that was set by agreement with VASP.", "Sm's empty 4f level may really lie below the conduction band, and narrow the gap.", "The gap in r²SCAN is typically 20 to 30% too narrow, by our tests.", "The ground state's values with spin–orbit coupling are our DFT code's without it, plus the changes that VASP finds in r²SCAN, since our DFT code can't add it with our PAW files that hold 4f electrons in the core."], "structure": {"cell": {"a": 4.003, "c": 12.748}, "sites": [["Sm", "4e", 0, 0, 0.339], ["O", "4d", 0, 0.5, 0.25], ["Te", "2a", 0, 0, 0]], "relaxed_in": "r²SCAN", "starting_structure": "a measured one from the Crystallography Open Database"}, "values": {"conductivity_W_per_m_K": 6.1, "conductivity_by_axis_W_per_m_K": {"a": 7.9, "b": 7.9, "c": 2.5}, "isotopically_pure_conductivity_W_per_m_K": 6.2, "conductivity_in_100_nm_grains_W_per_m_K": 4.8, "conductivity_by_axis_within_one_100_nm_grain_W_per_m_K": {"a": 6.4, "b": 6.4, "c": 1.6}, "frequency_below_which_heat_is_carried_in_100_nm_grains_cm-1": {"50%": 87, "90%": 409}, "percent_of_heat_by_the_lowest_three_branches_in_100_nm_grains": 46, "lattice_thermal_diffusivity_mm2_per_s": 3.5, "isochoric_heat_capacity_MJ_per_m3_K": 1.76, "heat_carriers": {"median_free_path_nm": 9.9, "median_speed_km_per_s": 2.4, "median_lifetime_ps": 5.3, "percent_of_heat_capacity_that_carries_half_the_heat": 8.9}, "heat_carriers_along_the_best_direction": {"median_speed_km_per_s": 1.9, "median_lifetime_ps": 4.8, "percent_of_heat_capacity_that_carries_half_the_heat": 6.0}, "heat_carriers_along_the_worst_direction": {"median_speed_km_per_s": 2.0, "median_lifetime_ps": 12, "percent_of_heat_capacity_that_carries_half_the_heat": 0.34}, "frequency_below_which_heat_is_carried_cm-1": {"50%": 76, "90%": 399}, "percent_of_heat_by_frequency_cm-1": {"0 to 50": 32, "50 to 100": 32, "100 to 150": 11, "150 to 200": 4, "200 to 250": 0, "250 to 300": 0, "300 to 350": 2, "350 to 400": 9, "400 to 450": 6, "over 450": 4}, "percent_of_heat_by_branch": {"1": 12, "2": 25, "3": 19, "4": 7, "5": 4, "6": 3, "7 to 15": 31}, "modes_that_carry_the_most_heat": [{"branch": 3, "at": "q = (1/17, 0, 0)", "equivalent_wavevectors": 4, "frequency_cm-1": 24, "speed_km_per_s": 4.8, "lifetime_ps": 94, "percent_of_heat": 3.8}, {"branch": 2, "at": "q = (1/17, 0, 1/5)", "equivalent_wavevectors": 8, "frequency_cm-1": 19, "speed_km_per_s": 2.7, "lifetime_ps": 120, "percent_of_heat": 2.7}, {"branch": 2, "at": "q = (1/17, 1/17, 0)", "equivalent_wavevectors": 4, "frequency_cm-1": 21, "speed_km_per_s": 3.0, "lifetime_ps": 150, "percent_of_heat": 2.0}, {"branch": 2, "at": "q = (1/17, 0, 0)", "equivalent_wavevectors": 4, "frequency_cm-1": 13, "speed_km_per_s": 2.6, "lifetime_ps": 110, "percent_of_heat": 1.3}, {"branch": 3, "at": "q = (0, 0, 1/5)", "equivalent_wavevectors": 2, "frequency_cm-1": 22, "speed_km_per_s": 4.1, "lifetime_ps": 80, "percent_of_heat": 1.3}, {"branch": 3, "at": "q = (2/17, 0, 0)", "equivalent_wavevectors": 4, "frequency_cm-1": 46, "speed_km_per_s": 4.5, "lifetime_ps": 44, "percent_of_heat": 1.1}, {"branch": 3, "at": "q = (1/17, 1/17, 0)", "equivalent_wavevectors": 4, "frequency_cm-1": 31, "speed_km_per_s": 4.2, "lifetime_ps": 37, "percent_of_heat": 1.0}, {"branch": 3, "at": "q = (1/17, 0, 1/5)", "equivalent_wavevectors": 8, "frequency_cm-1": 28, "speed_km_per_s": 3.9, "lifetime_ps": 16, "percent_of_heat": 0.8}], "heat_capacity_weighted_anharmonic_linewidth_percent_of_frequency": 1.6, "cubic_forces_at_classical_thermal_displacements_percent_of_harmonic": 15, "four_phonon_percent_of_heat_carrying_phonons_scattering": 12, "tunnelling_percent_of_conductivity": 2}, "ground_state": {"method": "r²SCAN", "program": "our DFT code", "energy_above_hull_meV_per_atom": 0, "magnetic_order_without_4f_moments": "none"}, "notes_on_the_results": {"notes": ["The conductivity would be 17% higher without four-phonon scattering, and 4% lower in the relaxation-time approximation.", "Our own correction for the longest sound waves, which phono3py's mesh samples poorly, gives 6% of the conductivity.", "By the fitted force constants, the lowest optical mode at Γ is 67 cm⁻¹, moving the atoms mostly perpendicular to c, with 72% of its kinetic energy on Te and 26% on Sm; and the lowest mode of the waves that double the cell, at q = (1/2, 0, 1/2), is 26 cm⁻¹, moving the atoms mostly perpendicular to c, with 100% of its kinetic energy on Te. Under 40 cm⁻¹ the fit can be off by tens of cm⁻¹, and can hide a weak instability. A mode can be low because its atoms are heavy, so these shares needn't show which atom is held most loosely.", "A separate calculation of its harmonic spectrum, by frozen waves, found no imaginary mode at its own wavevectors."]}, "run_times": {"this_property": ["Drawing of randomly displaced supercells: 1 s on 4 vCPUs (Intel Xeon).", "Our DFT code, r²SCAN single point, 102 runs: from 13 s (20 atoms, 12 k-points) to 40 s (30 atoms, 12 k-points) on 4 vCPUs, summing to 40 min.", "Our DFT code, r²SCAN single point, 4 runs (30 atoms): from 14 s (3×3×3 k-mesh) to 24 s (36 k-points) on 16 vCPUs (AMD EPYC), summing to 82 s.", "Our DFT code, r²SCAN DFPT permittivity and Born charges with their ground state (5 atoms, 147 k-points, 256-point k-mesh for the field's response in a reduced basis, 1,440-point k-mesh for the sum of the electric susceptibility): 3.1 min on 4 vCPUs (AMD EPYC).", "phono3py and FourPhonon, phonon Boltzmann transport with three-phonon scattering and randomly sampled four-phonon processes, after a fit of force constants to given forces (5 atoms, 2,890 three-phonon q-points): 2.5 min on 16 vCPUs (AMD EPYC).", "Together these used 3.9 vCPU-hours."]}}